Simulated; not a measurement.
{"formula": "Ti5Rh6Al", "space_group": "Immm", "property": "magnetic ground state among collinear orders", "method": {"name": "r²SCAN", "program": "dft", "known_error": "On metals with no moment on V to Ni or in an f shell in our tests, it told rightly whether a magnet has a net moment or is an antiferromagnet in 4 of 7, gave moments to 7 of 18 that have no magnetic order, and made weak magnets' moments several times too large. Its competing phases and elements may have used any of our builds. Put on one zero, their energies agreed within 0.13 meV per atom in nine of ten, but about one magnetic run in fifty ended in another state."}, "notes": ["The moments are spins alone, and a site's is that within a sphere whose radius is about 0.4 of its atom's shortest bond.", "A label such as Ti1 counts that element's sites, in the structure's order.", "r²SCAN can give a metal moments that are too large, or that the real one lacks, and can choose the wrong order."], "caution": "Some of these results are doubtful; see the notes after them.", "values": {"magnetic_order": "antiferromagnetic", "kind_of_order_is_decided_in_this_method": false, "net_moment_μB_per_formula_unit": 0.0, "site_moments_μB": {"Ti1": [0.61, -0.61], "Ti3": [0.32, -0.32]}, "list_of_orders": [{"order": "the ground state's order (spins opposed in none of the Ti1–Ti1 pairs at 4.16 Å, all of the Ti3–Ti3 pairs at 4.65 Å and none of the Ti1–Ti1 pairs at 6.76 Å)", "energy_meV_per_magnetic_atom": -5.2}, {"order": "parallel spins", "energy_meV_per_magnetic_atom": 0}, {"order": "spins opposed in none of the Ti1–Ti1 pairs at 4.16 Å, half of the Ti3–Ti3 pairs at 4.65 Å and all of the Ti1–Ti1 pairs at 6.76 Å", "energy_meV_per_magnetic_atom": 0.1}]}, "structure": {"cell": {"a": 4.168, "b": 6.744, "c": 12.367}, "sites": [["Ti", "2a", 0, 0, 0], ["Ti", "4i", 0, 0, 0.3269], ["Ti", "4j", 0.5, 0, 0.1521], ["Rh", "4h", 0, 0.2256, 0.5], ["Rh", "8l", 0, 0.2648, 0.1679], ["Al", "2d", 0.5, 0, 0.5]], "relaxed_in": "r²SCAN", "starting_structure": "a calculated one from the Alexandria database"}, "ground_state": {"method": "r²SCAN", "program": "dft", "energy_above_hull_meV_per_atom": 14}, "notes_on_the_results": {"notes": ["By their coarse meshes of k-points, the list's energies can be several meV off.", "The magnetic order is undecided, since the lowest states are too close to rank with confidence. One of them has a net moment of 1.6 μB per formula unit, and the values are for another. Spins are parallel out to 4.17 Å, and opposed in all of the Ti3–Ti3 pairs at 4.64 Å and in all of the Ti1–Ti3 pairs at 5.47 Å. The spins form alternating (010) layers, 3.4 Å apart.", "This is the lowest state found from 12 collinear starts. The list's distances and energies, per magnetic atom, are from rougher runs with fewer k-points, on the structure relaxed from parallel spins. With the two compared states relaxed and with the full k-points, this state lies 3.7 meV per magnetic atom below parallel spins. The list leaves out further states, from +5.0 up. The atoms that count as magnetic here are 3/5 of the Ti."]}}